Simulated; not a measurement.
{"formula": "V3P6O20", "space_group": "C222_1", "property": "refractive index and optical absorption", "method": {"name": "r²SCAN+U by independent particles, moved to HSE06's gap, without excitons, local fields, phonons or spin–orbit coupling", "program": "dft", "known_error": "We have no test on magnets, and in our tests on 54 other crystals with direct gaps over 1.2 eV, it missed the refractive index measured below the gap by 3% on average."}, "notes": ["HSE06 can hold up moments and open a false gap in a compound that is really a metal, as many with one d electron or a mixed valence are.", "The onsets share the error of HSE06's gap. In our tests on seven magnetic oxides of Ti or V, HSE06's gap was 0.9 to 2.2 eV wider than the measured one.", "Coordinates of k are in the reciprocal axes of the conventional cell.", "The remaining notes are on the crystal's structure and ground state.", "In our tests on oxides, the gap in r²SCAN with a U missed measured ones by 0.5 eV on average, and was about as often too wide as too narrow.", "r²SCAN+U can choose the wrong magnetic order, or give one to a crystal that really has none."], "caution": "Some of these results are doubtful; see the notes after them.", "structure": {"cell": {"a": 10.121, "b": 13.21, "c": 12.222}, "sites": [["V", "4a", 0.1475, 0, 0], ["V", "4b", 0, 0.2896, 0.25], ["V", "4b", 0, 0.7554, 0.25], ["P", "8c", 0.0547, 0.202, 0.4857], ["P", "8c", 0.2307, 0.1319, 0.32], ["P", "8c", 0.2422, 0.0662, 0.7764], ["O", "8c", 0.0202, 0.288, 0.4078], ["O", "8c", 0.0394, 0.1131, 0.0266], ["O", "8c", 0.0778, 0.2362, 0.6007], ["O", "8c", 0.1264, 0.3529, 0.7984], ["O", "8c", 0.1311, 0.1387, 0.7933], ["O", "8c", 0.1319, 0.3884, 0.2312], ["O", "8c", 0.135, 0.1859, 0.2449], ["O", "8c", 0.1969, 0.1595, 0.443], ["O", "8c", 0.1967, 0.0145, 0.3156], ["O", "8c", 0.2326, 0.4943, 0.381]], "relaxed_in": "r²SCAN+U (U = 1 eV on V)", "starting_structure": "a calculated one from the Materials Project"}, "values": {"refractive_index_at_long_wavelengths": 1.71, "electronic_permittivity": 2.93, "refractive_index_at_589_nm": 2.23, "refractive_index_at_589_nm_by_polarisation": {"along a": 3.1, "along b": 1.76, "along c": 1.81}, "birefringence_at_long_wavelengths": 0.103, "birefringence_at_589_nm": 1.336, "abbe_number": null, "onset_of_direct_absorption_at_1_per_μm_eV": 1.99, "onset_above_band_gap_eV": 0.0, "onset_of_direct_absorption_at_10_per_μm_eV": 2.12, "direct_absorption_at_589_nm_per_μm": 7.5, "efficiency_of_an_ideal_solar_cell_0.5_μm_thick_by_direct_absorption_percent": 14.0}, "ground_state": {"method": "r²SCAN+U", "program": "dft", "energy_above_hull_meV_per_atom": 29, "magnetic_order": "ferromagnetic"}, "notes_on_the_results": {"notes": ["Every transition is moved up by 1.34 eV, which makes the least direct gap 1.99 eV, as in HSE06. That is also its band gap, to within 0.02 eV.", "The transition across r²SCAN+U's least direct gap, at a point near k = (0.33, 0, 0), is forbidden or nearly so: its Kane energy 2|p|²/m is under 0.01 eV. No transition at that point up to 3.0 eV higher has a mean Kane energy of 1 eV.", "The polarisations' onsets lie close together: their spread, from where one reaches 1 per μm to where all do, is 0.02 eV.", "Up to 9 eV, the mean ε₂, smoothed by 0.1 eV, has peaks of 1.9 at 2.2 eV, 0.94 at 4.5 eV, 1.3 at 5.3 eV and 1.6 at 7.9 eV.", "Light of 589 nm lies above the direct gap, so the index there is the real part of a complex one, which we haven't tested and which can change fast with the wavelength. The mean index doesn't rise from 656 nm to 486, where it is 1.91 and 1.60, so it has no Abbe number.", "The mean indices, the absorption, its onsets and the efficiency are from n and k averaged over the three principal polarisations, whose permittivities are the eigenvalues of the complex tensor. The electronic permittivity is the mean of those eigenvalues in the static limit, and so needn't be the mean index squared. At 589 nm the three polarisations have indices of 1.76, 1.81 and 3.10, and coefficients 4πk/λ of 2.9, 3.6 and 16 per μm. Where the polarisations differ much, a real film or powder can be far from their mean, depending on its grains' size and orientation.", "Sunlight (AM1.5G) offers 15.0 mA/cm² above the band gap of 1.98 eV, of which a film 500 nm thick on a mirror, with no reflection at its front, absorbs 9.1. With only the radiative loss of a perfect absorber with that gap, a film's efficiency would be 14.0%. That is as uncertain as the absorption near the edge.", "The shift exceeds the gap that it corrects, so the strength of the absorption near the edge is uncertain. Where that absorption is strong, the index is uncertain too, even at long wavelengths. In a magnet one shift for all transitions is crude, and those within an ion's own shell, which colour many such crystals, are missing."]}, "run_times": {"this_property": ["HSE06 single point with band energies (58 atoms, 8 k-points, bands at 6 k-points, spin-polarised): 1.9 min on 32 vCPUs (AMD EPYC).", "r²SCAN+U single point with independent-particle optics (58 atoms, 72 k-points, 36-point k-mesh for the optics, 398 bands, k·p interpolation between the k-points, spin-polarised): 3.9 min on 16 vCPUs (AMD EPYC).", "r²SCAN+U single point with independent-particle optics (58 atoms, 72 k-points, 1 k-point for the optics, 104 empty bands, spin-polarised): 4.1 min on 16 vCPUs (AMD EPYC).", "Together these used 3.2 vCPU-hours."]}}